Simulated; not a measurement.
{"material": "Cmc2₁ WP₂(010) on I4/mmm TiGa₃(112)", "family": "joints between two conductors", "design": {"substrate": "TiGa3", "film": "WP2", "fit": 1}, "method": "One abrupt interface between two stoichiometric slabs in vacuum, at 0 K, with the film strained to the substrate. Indices are on the axes of each space group's standard setting. Each crystal was relaxed beforehand in r²SCAN+rVV10 in VASP. The learned potential PET-MAD ranked its faces and endings, and with D3 chose the arrangement, and but for magnetic metals and some other magnets set the film's thinning and inner displacements and each slab's far face, which DFT holds as they are. r²SCAN+rVV10 in our DFT code (PAW, 480 eV, dipole correction) relaxed up to 6 Å on each side of the interface, and the same atoms of each slab alone, for up to three pairs of endings. The values are those of the pair with the highest work of separation less the cost of its two cuts, which is the potential's less what the bare slabs gain in DFT.", "check_against_measurements": {"summary": "The works were compared with published values for 30 pairs. The 6 pairs of solid elements, whose values rest on estimated surface energies, were 0.27 J/m² off (root mean square), but the 24 of a metal on a carbide, nitride or boride, mostly measured as liquid drops and then raised by 28% (the median by which the solid metals' calculated surface energies exceed their liquids' measured surface tensions), were 1.3 J/m² too high on average, and their differences hardly beat predicting none (1.15 against 1.26 J/m²). The work functions of 41 faces, nearly all of elements, were 0.31 eV off, and 0.11 eV too low on average. Works between other compounds, and the distance, are unchecked. About a fifth of the library was added after this comparison: most of its magnets, ordered alloys and semimetals, every crystal of over 24 atoms, and those with Pr, Nd or a noble gas.", "properties": {"work of separation": {"bar": "missed, with an error in a change of 1.18 J/m², against a bar of 0.45 and 1.44 for predicting no change", "least_change_taken_as_resolved": "1.45 J/m²"}, "contact potential": {"bar": "missed, with an error in a change of 0.41 eV, against a bar of 0.30 and 0.82 for predicting no change", "least_change_taken_as_resolved": "0.45 eV"}}}, "warnings": ["Nothing tests how far the two crystals would react in time, or whether this interface could be grown. Other faces, endings or oxygen contents can give very different values."], "substrate": {"formula": "TiGa3", "space_group": "I4/mmm", "lattice_lengths_A": [3.751, 3.751, 8.709], "face": "(112)", "cells_in_the_ending": 1, "outer_planes_before_relaxing": "TiGa₃, TiGa₃ at 2.3 Å", "on_the_relaxed_bare_face": "each element's outermost atom lies at a depth of 0.0 Å for Ga and 0.4 Å for Ti", "bare_work_function_eV": 4.15}, "film": {"formula": "WP2", "space_group": "Cmc2_1", "lattice_lengths_A": [3.172, 11.144, 4.972], "face": "(010)", "cells_in_the_ending": 1, "outer_planes_before_relaxing": "P, WP at 1.3 Å", "on_the_relaxed_bare_face": "each element's outermost atom lies at a depth of 0.0 Å for P and 1.3 Å for W", "note": "The lattice lengths are the unstrained crystal's, and the bare levels the strained film's.", "bare_work_function_eV": 4.91}, "fit": "5 cells of WP₂(010) on 3 of TiGa₃(112), with [001] along [11-1], in 81.1 Å² and 162 atoms; the film is strained by +2.5% and +0.4% in the plane and −0.6% along its normal", "values": {"work_of_separation_J_per_m2": 1.93, "shortest_distance_across_A": 2.37, "contact_potential_eV": 0.76}, "standard_errors": {}, "definitions": {"work_of_separation_J_per_m2": "The energy to part the interface into two relaxed slabs, with the film still strained.", "shortest_distance_across_A": "The shortest distance between an atom of the substrate and one of the film.", "contact_potential_eV": "The film's work function less the substrate's, on the bare faces that join."}, "search": ["the learned potential PET-MAD, with D3's dispersion, relaxed 32 placings, and has a work of separation of 2.15 J/m² for this one", "TiGa₃ ends, before relaxing and in one cell of its face, in TiGa₃, TiGa₃ at 2.3 Å", "WP₂ ends, before relaxing and in one cell of its face, in P, WP at 1.3 Å"], "other_endings": [], "bonding": "shortest distance across 2.37 Å (P–Ti, the film's atom first); contacts within 1.17 times their covalent radii and 0.7 Å of both atoms' shortest: P–Ti 6.2 per nm² at 2.37–2.82 Å, P–Ga 4.9 per nm² at 2.39–2.67 Å, W–Ga 4.9 per nm² at 2.82–3.18 Å", "structure": {"cell_A": [[5.098, 0.0, 0.0], [0.0, 15.913, 0.0], [0.0, 0.0, 43.2]], "symbols": "Ti Ga Ga Ga Ti Ga Ga Ga Ti Ga Ga Ga Ti Ga Ga Ga Ti Ga Ga Ga Ti Ga Ga Ga Ti Ga Ga Ga Ti Ga Ga Ga Ti Ga Ga Ga Ti Ga Ga Ga Ti Ga Ga Ga Ti Ga Ga Ga Ti Ga Ga Ga Ti Ga Ga Ga Ti Ga Ga Ga Ti Ga Ga Ga Ti Ga Ga Ga Ti Ga Ga Ga P W P P W P P W P P W P P W P P W P P W P P W P P W P P W P P W P P W P P W P P W P P W P P W P P W P P W P P W P P W P P W P P W P P W P P W P P W P P W P P W P P W P P W P P W P", "substrate_atoms": 72, "positions_from_the_learned_potential_A": [[3.32, 2.65, 7.44], [3.0, 15.91, 7.15], [0.69, 1.39, 7.28], [0.69, 3.91, 7.28], [4.63, 15.91, 9.47], [4.71, 2.65, 9.6], [2.12, 3.98, 9.55], [2.12, 1.32, 9.55], [0.96, 2.65, 11.81], [0.96, 0.0, 11.81], [3.51, 1.33, 11.81], [3.51, 3.98, 11.81], [2.35, 0.01, 14.08], [2.4, 2.65, 14.06], [4.9, 3.99, 14.1], [4.9, 1.32, 14.09], [3.77, 2.65, 16.39], [3.69, 15.91, 16.38], [1.21, 1.32, 16.33], [1.21, 3.99, 16.33], [5.05, 15.81, 18.61], [0.3, 2.66, 18.56], [2.64, 3.98, 18.76], [2.64, 1.33, 18.74], [3.32, 7.95, 7.44], [3.0, 5.3, 7.15], [0.69, 6.7, 7.28], [0.69, 9.22, 7.28], [4.63, 5.3, 9.47], [4.71, 7.95, 9.6], [2.12, 9.28, 9.55], [2.12, 6.63, 9.55], [0.96, 7.96, 11.81], [0.96, 5.3, 11.81], [3.51, 6.63, 11.81], [3.51, 9.28, 11.81], [2.35, 5.3, 14.08], [2.42, 7.96, 14.06], [4.87, 9.3, 14.05], [4.91, 6.63, 14.1], [3.78, 7.97, 16.43], [3.69, 5.31, 16.39], [1.21, 6.61, 16.33], [1.17, 9.23, 16.15], [5.05, 5.41, 18.61], [0.43, 8.07, 18.44], [2.67, 9.31, 19.04], [2.6, 6.56, 18.82], [3.32, 13.25, 7.44], [3.0, 10.6, 7.15], [0.69, 12.0, 7.28], [0.69, 14.52, 7.28], [4.63, 10.61, 9.47], [4.71, 13.26, 9.6], [2.12, 14.59, 9.55], [2.12, 11.93, 9.55], [0.96, 13.26, 11.81], [0.96, 10.61, 11.81], [3.51, 11.93, 11.81], [3.51, 14.59, 11.81], [2.35, 10.61, 14.02], [2.42, 13.26, 14.06], [4.91, 14.59, 14.1], [4.87, 11.92, 14.05], [3.78, 13.25, 16.42], [3.33, 10.61, 16.56], [1.17, 11.99, 16.16], [1.21, 14.61, 16.33], [0.13, 10.61, 18.21], [0.43, 13.15, 18.44], [2.6, 14.66, 18.81], [2.68, 11.92, 19.03], [2.25, 7.44, 36.05], [0.92, 5.85, 34.69], [4.05, 7.44, 34.73], [1.54, 7.44, 32.98], [3.45, 9.03, 32.81], [4.97, 7.44, 31.61], [2.44, 9.05, 30.48], [0.91, 7.42, 29.31], [4.08, 9.0, 29.04], [1.53, 9.0, 27.51], [3.46, 7.42, 27.23], [4.99, 9.04, 26.07], [2.43, 7.43, 24.94], [0.92, 5.84, 23.76], [4.08, 7.42, 23.54], [1.55, 7.42, 21.91], [3.45, 9.0, 21.78], [4.89, 7.37, 20.61], [2.25, 10.62, 36.05], [0.92, 9.03, 34.69], [4.05, 10.62, 34.73], [1.54, 10.62, 32.98], [3.45, 12.22, 32.81], [4.97, 10.62, 31.61], [2.44, 12.23, 30.48], [0.91, 10.6, 29.31], [4.08, 12.19, 29.04], [1.53, 12.18, 27.51], [3.46, 10.6, 27.23], [4.99, 12.23, 26.07], [2.44, 10.62, 24.93], [0.92, 9.03, 23.75], [4.09, 10.62, 23.52], [1.53, 10.62, 21.88], [3.45, 12.23, 21.78], [4.84, 10.61, 20.56], [2.25, 13.8, 36.05], [0.92, 12.21, 34.69], [4.05, 13.8, 34.73], [1.54, 13.8, 32.98], [3.45, 15.4, 32.81], [4.97, 13.8, 31.61], [2.44, 15.42, 30.48], [0.91, 13.79, 29.31], [4.08, 15.37, 29.04], [1.53, 15.37, 27.51], [3.46, 13.79, 27.23], [4.99, 15.41, 26.07], [2.43, 13.8, 24.94], [0.92, 12.22, 23.75], [4.08, 13.82, 23.54], [1.55, 13.81, 21.91], [3.44, 15.4, 21.77], [4.89, 13.87, 20.61], [2.25, 1.07, 36.05], [0.92, 15.4, 34.69], [4.05, 1.07, 34.73], [1.54, 1.07, 32.98], [3.45, 2.67, 32.81], [4.97, 1.07, 31.61], [2.44, 2.68, 30.48], [0.91, 1.06, 29.31], [4.08, 2.64, 29.04], [1.53, 2.64, 27.51], [3.46, 1.06, 27.23], [4.99, 2.68, 26.07], [2.43, 1.07, 24.95], [0.92, 15.4, 23.76], [4.08, 1.06, 23.56], [1.54, 1.08, 21.92], [3.43, 2.66, 21.81], [4.87, 1.14, 20.63], [2.25, 4.26, 36.05], [0.92, 2.67, 34.69], [4.05, 4.26, 34.73], [1.54, 4.26, 32.98], [3.45, 5.85, 32.81], [4.97, 4.25, 31.61], [2.44, 5.87, 30.48], [0.91, 4.24, 29.31], [4.08, 5.82, 29.04], [1.53, 5.82, 27.51], [3.46, 4.24, 27.23], [4.99, 5.86, 26.07], [2.43, 4.25, 24.95], [0.91, 2.66, 23.78], [4.08, 4.26, 23.56], [1.54, 4.24, 21.93], [3.44, 5.83, 21.78], [4.87, 4.19, 20.63]], "relaxed_positions_A": [[3.32, 2.65, 7.44], [3.0, 15.91, 7.15], [0.69, 1.39, 7.28], [0.69, 3.91, 7.28], [4.63, 15.91, 9.47], [4.71, 2.65, 9.6], [2.12, 3.98, 9.55], [2.12, 1.32, 9.55], [0.96, 2.65, 11.81], [0.96, 0.0, 11.81], [3.51, 1.33, 11.81], [3.51, 3.98, 11.81], [2.34, -0.0, 14.09], [2.38, 2.65, 14.06], [4.89, 3.98, 14.09], [4.89, 1.32, 14.09], [3.76, 2.65, 16.38], [3.69, 15.9, 16.38], [1.19, 1.32, 16.32], [1.19, 3.99, 16.32], [5.02, 15.82, 18.64], [0.3, 2.66, 18.55], [2.64, 3.94, 18.68], [2.64, 1.36, 18.66], [3.32, 7.95, 7.44], [3.0, 5.3, 7.15], [0.69, 6.7, 7.28], [0.69, 9.22, 7.28], [4.63, 5.3, 9.47], [4.71, 7.95, 9.6], [2.12, 9.28, 9.55], [2.12, 6.63, 9.55], [0.96, 7.96, 11.81], [0.96, 5.3, 11.81], [3.51, 6.63, 11.81], [3.51, 9.28, 11.81], [2.34, 5.31, 14.09], [2.39, 7.96, 14.08], [4.86, 9.3, 14.07], [4.89, 6.64, 14.1], [3.75, 7.98, 16.45], [3.68, 5.32, 16.39], [1.19, 6.62, 16.34], [1.14, 9.26, 16.19], [5.02, 5.4, 18.64], [0.48, 8.05, 18.46], [2.66, 9.28, 19.11], [2.59, 6.5, 18.82], [3.32, 13.25, 7.44], [3.0, 10.6, 7.15], [0.69, 12.0, 7.28], [0.69, 14.52, 7.28], [4.63, 10.61, 9.47], [4.71, 13.26, 9.6], [2.12, 14.59, 9.55], [2.12, 11.93, 9.55], [0.96, 13.26, 11.81], [0.96, 10.61, 11.81], [3.51, 11.93, 11.81], [3.51, 14.59, 11.81], [2.34, 10.61, 14.03], [2.39, 13.26, 14.08], [4.89, 14.58, 14.1], [4.86, 11.92, 14.07], [3.75, 13.24, 16.45], [3.33, 10.61, 16.58], [1.14, 11.96, 16.19], [1.19, 14.6, 16.34], [0.09, 10.61, 18.28], [0.48, 13.17, 18.46], [2.59, 14.71, 18.81], [2.67, 11.94, 19.11], [2.27, 7.44, 36.09], [0.94, 5.85, 34.73], [4.07, 7.44, 34.77], [1.55, 7.44, 33.02], [3.47, 9.04, 32.85], [4.98, 7.44, 31.65], [2.46, 9.05, 30.52], [0.93, 7.42, 29.35], [4.09, 9.01, 29.08], [1.54, 9.0, 27.55], [3.48, 7.42, 27.27], [5.01, 9.05, 26.11], [2.45, 7.43, 24.99], [0.92, 5.84, 23.78], [4.08, 7.43, 23.57], [1.55, 7.44, 21.94], [3.45, 9.01, 21.81], [4.91, 7.37, 20.65], [2.27, 10.62, 36.09], [0.94, 9.03, 34.73], [4.07, 10.62, 34.77], [1.55, 10.62, 33.02], [3.47, 12.22, 32.85], [4.98, 10.62, 31.65], [2.46, 12.24, 30.52], [0.93, 10.61, 29.35], [4.09, 12.19, 29.08], [1.54, 12.19, 27.55], [3.48, 10.61, 27.27], [5.01, 12.23, 26.11], [2.45, 10.62, 24.99], [0.92, 9.02, 23.79], [4.09, 10.62, 23.56], [1.55, 10.62, 21.96], [3.45, 12.22, 21.81], [4.93, 10.62, 20.65], [2.27, 13.81, 36.09], [0.94, 12.22, 34.73], [4.07, 13.81, 34.77], [1.55, 13.81, 33.02], [3.47, 15.4, 32.85], [4.98, 13.8, 31.65], [2.46, 15.42, 30.52], [0.93, 13.79, 29.35], [4.09, 15.37, 29.08], [1.54, 15.37, 27.55], [3.48, 13.79, 27.27], [5.01, 15.41, 26.11], [2.44, 13.8, 24.99], [0.92, 12.22, 23.79], [4.08, 13.81, 23.57], [1.54, 13.8, 21.94], [3.45, 15.4, 21.8], [4.91, 13.87, 20.65], [2.27, 1.08, 36.09], [0.94, 15.4, 34.73], [4.07, 1.08, 34.77], [1.55, 1.08, 33.02], [3.47, 2.67, 32.85], [4.98, 1.07, 31.65], [2.46, 2.69, 30.52], [0.93, 1.06, 29.35], [4.09, 2.64, 29.08], [1.54, 2.64, 27.55], [3.48, 1.06, 27.27], [5.01, 2.68, 26.11], [2.44, 1.07, 25.0], [0.92, 15.4, 23.78], [4.07, 1.07, 23.58], [1.53, 1.09, 21.99], [3.43, 2.66, 21.83], [4.9, 1.13, 20.68], [2.27, 4.26, 36.09], [0.94, 2.67, 34.73], [4.07, 4.26, 34.77], [1.55, 4.26, 33.02], [3.47, 5.85, 32.85], [4.98, 4.26, 31.65], [2.46, 5.87, 30.52], [0.93, 4.24, 29.35], [4.09, 5.82, 29.08], [1.54, 5.82, 27.55], [3.48, 4.24, 27.27], [5.01, 5.86, 26.11], [2.44, 4.25, 25.0], [0.91, 2.66, 23.82], [4.07, 4.25, 23.58], [1.53, 4.24, 21.99], [3.45, 5.84, 21.8], [4.91, 4.2, 20.68]], "largest_force_eV_per_A": 0.037}, "run_times": ["structure search with the learned potential PET-MAD and D3 (162 atoms): 271 s on 16 vCPUs (AMD EPYC).", "r²SCAN+rVV10 relaxation of a slab in our DFT code, 3 runs (72 to 162 atoms): 120 to 735 s each on 16 vCPUs (AMD EPYC, Intel Xeon).", "r²SCAN+rVV10 single point of a slab in our DFT code, 3 runs (72 to 162 atoms): 59 to 281 s each on 16 vCPUs (AMD EPYC)."]}